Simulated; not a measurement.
{"formula": "Y3Sc2Al3O12", "space_group": "Ia-3d", "property": "dielectric response", "method": {"name": "r²SCAN perturbation theory, at 0 K", "program": "dft", "known_error": "In our tests against measurements, in r²SCAN, electronic permittivities under 5, in transition metals' compounds, were typically 10% off (4 crystals), and static ones under 20 were 4% off (85, mostly measured at room temperature)."}, "notes": ["The indices and the reflectance, at normal incidence, hold well below the gap and above the vibrations, and the polarisability is by Clausius and Mossotti's relation.", "Tensors have x along a and y in the plane of a and b, and a Born tensor is that of the atom at its site's listed position, with a row for each direction of the field.", "The listed frequencies are harmonic, at Γ and transverse, with each degenerate set given once. Stability away from Γ wasn't calculated.", "The remaining notes are on the crystal's structure and ground state.", "The gap in r²SCAN is typically 20 to 30% too narrow, by our tests."], "values": {"static_permittivity": 13.7, "electronic_permittivity": 3.66, "ionic_permittivity": 10.1, "refractive_index": 1.91, "principal_refractive_indices": [1.913, 1.913, 1.913], "birefringence": 0.0, "reflectance_below_the_gap": 0.098, "electronic_polarisability_Å3_per_formula_unit": 26.3, "static_permittivity_tensor": [[13.7, 0, 0], [0, 13.7, 0], [0, 0, 13.7]], "electronic_permittivity_tensor": [[3.66, 0, 0], [0, 3.66, 0], [0, 0, 3.66]], "born_charges_e": [{"site": "Y", "mean": 3.72, "tensor": [[3.7, 0, 0], [0, 3.72, -0.2], [0, -0.2, 3.72]]}, {"site": "Sc", "mean": 3.68, "tensor": [[3.68, 0.19, 0.34], [0.34, 3.68, 0.19], [0.19, 0.34, 3.68]]}, {"site": "Al", "mean": 2.8, "tensor": [[3.17, 0, 0], [0, 2.62, -0.11], [0, 0.11, 2.62]]}, {"site": "O", "mean": -2.24, "tensor": [[-2.08, -0.01, -0.08], [0.02, -2.09, 0.05], [-0.12, 0.05, -2.55]]}], "infrared_active_frequencies_cm-1": [105, 140, 158, 183, 257, 271, 308, 310, 332, 352, 400, 426, 461, 543, 659, 686, 746], "permittivity_that_each_adds": [0.44, 1.0, 0.24, 1.48, 0.08, 1.09, 0.15, 2.01, 0.01, 1.69, 0.28, 0.24, 0.42, 0.0, 0.52, 0.25, 0.19], "other_optical_frequencies_cm-1": [113, 138, 139, 142, 147, 153, 154, 156, 182, 186, 205, 210, 215, 222, 227, 240, 243, 246, 252, 259, 272, 279, 283, 295, 302, 307, 312, 313, 313, 319, 336, 336, 338, 348, 351, 351, 355, 361, 376, 379, 380, 404, 406, 409, 411, 414, 422, 435, 440, 444, 467, 472, 495, 498, 513, 522, 529, 529, 536, 536, 569, 580, 609, 669, 671, 684, 709, 713, 717, 719, 719, 730, 736, 740, 752, 757, 760, 817, 818, 832], "highest_polar_longitudinal_frequency_cm-1": 827}, "measured": ["Measured: refractive index 1.86 (garnet, at 1060 nm)."], "structure": {"cell": {"a": 12.333}, "sites": [["Y", "24c", 0.125, 0, 0.25], ["Sc", "16a", 0, 0, 0], ["Al", "24d", 0.375, 0, 0.25], ["O", "96h", 0.0315, 0.0568, 0.6568]], "relaxed_in": "r²SCAN", "starting_structure": "a calculated one from the Materials Project"}, "ground_state": {"method": "r²SCAN", "program": "dft", "energy_above_hull_meV_per_atom": 0, "magnetic_order": "none"}, "notes_on_the_results": {"notes": ["Of the 10.1 that the ions add to the mean permittivity, 2.01 comes from the vibration at 310 cm⁻¹ (kinetic energy 62% O and 29% Sc), 1.69 from that at 352 cm⁻¹ (44% O and 41% Sc) and 1.48 from that at 183 cm⁻¹ (35% Y, 29% O, 19% Sc and 17% Al). The lowest vibration that adds 0.1 or more is at 105 cm⁻¹ (74% Y and 15% Sc), and adds 0.44. The polar vibrations' mean frequency, weighted by what each adds and taken over inverse squares, is 222 cm⁻¹.", "The lowest optical vibration's kinetic energy is 74% Y and 15% Sc, and the highest one's 65% O and 34% Al.", "The structure's symmetry forbids piezoelectricity."]}, "run_times": {"this_property": ["r²SCAN DFPT Γ-point phonons, permittivity and Born charges with their ground state (80 atoms, 3×3×3 k-mesh, further k-points of its own for the field's response): 4.4 min on 16 vCPUs (AMD EPYC)."]}}